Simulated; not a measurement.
{"formula": "C7H6Br2N4Zn", "space_group": "P2_1/c", "property": "spin–orbit splittings at the band edges", "method": {"name": "r²SCAN with spin–orbit coupling", "program": "dft", "known_error": "In our tests on 11 semiconductors with no atom heavier than tellurium, r²SCAN's split-off energies were typically 5% under the measured ones (in Carrier and Wei, arXiv:cond-mat/0403409), while its gaps are usually too narrow, and its spin splittings have had only one test against measurement (Sakano et al., arXiv:1205.3005)."}, "notes": ["The bands, and so the gap, were made self-consistent with spin–orbit coupling, with no atom moved.", "The crystal has an inversion, which with time reversal keeps every level twofold, so no band's spins are split.", "Coordinates of k are in the reciprocal axes of the conventional cell.", "The remaining notes are on the crystal's structure and ground state.", "The gap in r²SCAN+rVV10 is typically 20 to 30% too narrow, by our tests."], "structure": {"cell": {"a": 6.686, "b": 18.111, "c": 8.531, "beta": 101.78}, "sites": [["Zn", "4e", 0.1073, 0.1383, 0.3295], ["C", "4e", 0.2772, 0.1141, 0.0314], ["C", "4e", 0.3025, 0.1333, 0.6739], ["C", "4e", 0.325, 0.582, 0.863], ["C", "4e", 0.3519, 0.5984, 0.7098], ["C", "4e", 0.4586, 0.1244, 0.807], ["C", "4e", 0.4821, 0.6963, 0.4367], ["C", "4e", 0.4872, 0.5915, 0.9908], ["N", "4e", 0.2863, 0.1471, 0.1693], ["N", "4e", 0.3297, 0.1164, 0.5273], ["N", "4e", 0.4218, 0.1433, 0.9601], ["N", "4e", 0.4377, 0.1994, 0.1903], ["H", "4e", 0.1561, 0.1565, 0.6849], ["H", "4e", 0.175, 0.0701, 0.9812], ["H", "4e", 0.1808, 0.5611, 0.8836], ["H", "4e", 0.2309, 0.591, 0.605], ["H", "4e", 0.3576, 0.7295, 0.4609], ["H", "4e", 0.4703, 0.5794, 0.1117], ["Br", "4e", 0.0465, 0.7489, 0.1158], ["Br", "4e", 0.1277, 0.5413, 0.2637]], "relaxed_in": "r²SCAN+rVV10", "starting_structure": "a measured one from the Crystallography Open Database"}, "values": {"r²SCAN_gap_without_the_coupling_eV": 3.34, "r²SCAN_gap_with_the_coupling_eV": 3.27, "valence_top_at": "Γ", "conduction_bottom_at": "near k = (0.17, 0, −0.17)", "valence_spin_splitting_meV": 0, "valence_spin_splitting_coefficient_α_eV_Å": 0, "conduction_spin_splitting_meV": 0, "conduction_spin_splitting_coefficient_α_eV_Å": 0}, "ground_state": {"method": "r²SCAN+rVV10", "program": "dft", "energy_above_hull_meV_per_atom": 234, "magnetic_order": "none"}, "notes_on_the_results": {"notes": ["Without the coupling, neither edge is a threefold level that lies clear of the other bands, so no split-off energy is given.", "The remaining notes are on the crystal's structure and ground state.", "Its volume ends 6% smaller than in the measured structure from which it began. The calculation leaves out thermal and zero-point expansion."]}, "run_times": {"this_property": ["r²SCAN single point, 2 runs (80 atoms): 13 s (12 k-points) and 22 s (48 k-points) on 16 vCPUs (AMD EPYC).", "r²SCAN single point with band energies, 2 runs (80 atoms, 12 k-points): 18 s (bands at 23 k-points) and 29 s (bands at 43 k-points) on 16 vCPUs (AMD EPYC).", "r²SCAN+SOC single point with band energies (80 atoms, 12 k-points, with a search for the band edges over many further k-points): 44 s on 16 vCPUs (AMD EPYC).", "Together these used 34 vCPU-minutes."]}}